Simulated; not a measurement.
{"formula": "SrMn(SeO4)2", "space_group": "R-3", "property": "surface energy and band edges", "of": {"face": "(1 0 -1 4)", "termination": "O, with O at 0.37 Å and O at 0.61 Å beneath it as cut"}, "method": {"name": "r²SCAN+U (U = 1.7 eV on Mn) on a slab, with HSE06 for the band edges that are marked so", "program": "dft", "known_error": "Magnets with a gap are untested, and on ten faces of other crystals ionisation energies were on average 0.8 eV too low in r²SCAN and 0.4 eV off in HSE06, and up to 1.7 and 1.1 too low. No slab in those tests had a U."}, "notes": ["The slab was started in the crystal's magnetic order, and no other was tried at the face.", "The band edges are the crystal's own, and leave out the face's states in the gap.", "The moments are sizes, for each element's outermost atoms, however deep those lie. Each is within a sphere whose radius is about 0.4 of its atom's shortest bond, so a change in that bond at the face changes the value by that alone.", "The cut breaks 8.6 Sr–O (2.88 to 2.91 Å) and 4.3 Mn–O (2.19 Å) bonds per nm², for the two new faces together.", "With a U, the d or f electrons at a face may have several states, and no other was sought.", "The slab is bare and stoichiometric. A learned potential (PET-OMat) chose its cut and starting positions, from which r²SCAN+U relaxed it, with its middle held. A reconstruction may have been missed.", "The remaining notes are on the crystal's structure and ground state.", "In our tests on oxides of divalent Mn or Ni, the gap in r²SCAN with a U was mostly too narrow, by up to 1.8 eV.", "r²SCAN+U can choose the wrong magnetic order, or give one to a crystal that really has none."], "caution": "Some of these results are doubtful; see the notes after them.", "structure": {"cell": {"a": 5.021, "c": 21.846}, "sites": [["Sr", "3a", 0, 0, 0], ["Mn", "3b", 0, 0, 0.5], ["Se", "6c", 0, 0, 0.2483], ["O", "6c", 0, 0, 0.3237], ["O", "18f", 0.009, 0.3188, 0.7735]], "relaxed_in": "r²SCAN+U (U = 1.7 eV on Mn)", "starting_structure": "a calculated one from the Alexandria database", "slab": {"atoms": 72, "thickness_A": 20.4, "surface_cell": {"a": 5.02, "b": 9.31, "gamma": 90.0}}}, "values": {"surface_energy_J_per_m2": 0.24, "ionisation_energy_eV": 7.18, "electron_affinity_eV": 4.37, "ionisation_energy_hse06_eV": 7.89, "electron_affinity_hse06_eV": 3.96, "gap_at_face_eV": 2.59, "filled_surface_states_above_valence_top_eV": 0.22, "tensile_surface_stress_averaged_over_directions_N_per_m": 0.0, "outer_atoms_move_out_from_slab_middle_A": {"O": 0.14}, "moment_within_spheres_of_topmost_atoms_μB": {"Mn": 4.18}, "their_moment_within_spheres_in_the_crystal_μB": {"Mn": 4.3}}, "ground_state": {"method": "r²SCAN+U", "program": "dft", "energy_above_hull_meV_per_atom": 81, "magnetic_order": "ferromagnetic", "kind_of_order_is_decided_in_this_method": false}, "notes_on_the_results": {"notes": ["Relaxing moves O atoms by up to 1.7 Å, so the values are of a face that has rearranged, and may no longer end as it was cut.", "The surface stress isn't converged with thickness: a thinner slab gives 0.2 N/m.", "The remaining notes are on the crystal's structure and ground state.", "The magnetic order is undecided, since the lowest states are too close to rank with confidence.", "The gap depends on the order: in r²SCAN+U and on the same k-points, another state, with opposed spins and no net moment, has a gap that is 0.12 eV wider."]}, "run_times": {"this_property": ["The learned potential PET-OMat, first guess at the structure, which DFT may not use (12 atoms): 7 s on 4 vCPUs (AMD EPYC).", "The learned potential PET-OMat, screening and relaxations of candidate slabs, 3 runs (at most 96 atoms): from 2.2 min (1 face) to 5.9 min (14 faces) on 16 vCPUs, summing to 11 min.", "r²SCAN+U relaxation in a fixed cell, 6 runs (spin-polarised, cell with vacuum): from 44 s (48 atoms, 8 k-points, 6 steps) to 4.5 min (132 atoms, 4 k-points, 8 steps) on 16 vCPUs (AMD EPYC), summing to 14 min.", "r²SCAN+U single point, 9 runs (spin-polarised): from 13 s (12 atoms, 102 k-points) to 2.5 min (132 atoms, 6 k-points, cell with vacuum) on 16 vCPUs, summing to 9.5 min.", "r²SCAN+U single point, 2 runs (12 atoms, spin-polarised): 19 s (96 k-points) and 28 s (88 k-points) on 4 vCPUs (AMD EPYC).", "r²SCAN+U single point with band energies, 3 runs (spin-polarised, cell with vacuum): from 2.7 min (72 atoms, 12 k-points, bands at 22 k-points) to 5.5 min (132 atoms, 6 k-points, bands at 17 k-points) on 16 vCPUs (AMD EPYC), summing to 12 min.", "r²SCAN+U single point with band energies (12 atoms, 49 k-points, bands at 1 k-point, spin-polarised): 5 s on 4 vCPUs (AMD EPYC).", "HSE06 single point with band energies (12 atoms, 49 k-points, bands at 3 k-points, spin-polarised): 23 s on 16 vCPUs (AMD EPYC).", "HSE06 single point, 2 runs (spin-polarised, cell with vacuum): 2.5 min (48 atoms, 6 k-points) and 3.2 min (84 atoms, 2 k-points) on 16 vCPUs (AMD EPYC).", "Together these used 14 vCPU-hours.", "These runs were for 3 cuts of its faces together."]}}